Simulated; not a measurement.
{"formula": "Fe2Al9Si4O24", "space_group": "C2/m", "property": "electronic permittivity and Born charges", "method": {"name": "HSE06 perturbation theory, with the ions held, on the structure from r²SCAN+U (U = 2.5 eV on Fe), in its magnetic order", "program": "dft", "known_error": "In our tests of HSE06 on 15 magnetic insulators, beside four in which it gave no value or didn't finish, the electronic permittivity was typically 6% from the measured one, and no crystal's mean error was much over 10%, except in two compounds of Eu, whose values were 20 and 51% too high."}, "notes": ["The indices and the reflectance, at normal incidence, hold well below the gap and above the vibrations, and the polarisability is by Clausius and Mossotti's relation. A single permittivity is a mean over directions, and the single index and the reflectance follow from the mean electronic permittivity. The principal indices are listed lowest first, and the birefringence is their spread.", "Tensors have x along a and y in the plane of a and b, and a Born tensor is that of the atom at its site's listed position, with a row for each direction of the field. An element's sites are numbered in the structure's order.", "The structure's stability wasn't tested in HSE06.", "The remaining notes are on the crystal's structure and ground state.", "In our tests on oxides, the gap in r²SCAN with a U missed measured ones by 0.5 eV on average, and was about as often too wide as too narrow.", "r²SCAN+U can choose the wrong magnetic order, or give one to a crystal that really has none."], "caution": "Some of these results are doubtful; see the notes after them.", "values": {"electronic_permittivity": 4.36, "refractive_index": 2.09, "principal_refractive_indices": [1.75, 1.773, 2.624], "birefringence": 0.873, "reflectance_below_the_gap": 0.124, "electronic_polarisability_Å3_per_formula_unit": 46.2, "electronic_permittivity_tensor": [[4.29, 0, 1.72], [0, 3.06, 0], [1.72, 0, 5.74]], "born_charges_e": [{"site": "Fe", "mean": 1.5, "tensor": [[1.06, 0, -1.19], [0, 2.76, 0], [-1.9, 0, 0.67]]}, {"site": "Al1", "mean": 4.12, "tensor": [[6.33, 0, -0.08], [0, 3.39, 0], [4.63, 0, 2.64]]}, {"site": "Al2", "mean": 3.83, "tensor": [[2.88, 0, 1.65], [0, 3.17, 0], [-0.36, 0, 5.43]]}, {"site": "Al3", "mean": 2.25, "tensor": [[2.79, 0, -1.64], [0, 3.19, 0], [-0.18, 0, 0.78]]}, {"site": "Al4", "mean": 2.63, "tensor": [[2.2, -2.5, -0.62], [-0.2, 2.82, -0.01], [-1.49, -3.09, 2.86]]}, {"site": "Si", "mean": 3.54, "tensor": [[3.96, -0.34, 0.16], [-0.26, 3.37, 0.06], [0.9, -0.39, 3.3]]}, {"site": "O1", "mean": -3.47, "tensor": [[-3.36, 0, -2.18], [0, -1.84, 0], [-2.32, 0, -5.22]]}, {"site": "O2", "mean": -0.24, "tensor": [[-2.18, 0, 4.34], [0, -1.8, 0], [-0.48, 0, 3.24]]}, {"site": "O3", "mean": -2.26, "tensor": [[-3.29, 0.78, 0.01], [0.44, -1.96, 0.28], [-1.5, 0.76, -1.53]]}, {"site": "O4", "mean": -1.93, "tensor": [[-1.43, 0.05, 0], [0.49, -2.57, -0.03], [0.1, -0.66, -1.8]]}, {"site": "O5", "mean": -1.2, "tensor": [[0.32, -1.86, 0.07], [0.18, -2.21, 0], [3.21, -3.17, -1.72]]}, {"site": "O6", "mean": -2.05, "tensor": [[-1.99, 0.21, -0.03], [0.06, -1.52, -0.27], [0.52, 0.14, -2.62]]}, {"site": "O7", "mean": -1.68, "tensor": [[-1.94, 0.39, -0.06], [0.09, -1.51, 0.29], [-0.26, 0.69, -1.6]]}]}, "structure": {"cell": {"a": 7.791, "b": 16.629, "c": 5.648, "beta": 90.62}, "sites": [["Fe", "4i", 0.3839, 0, 0.2557], ["Al", "2a", 0, 0, 0], ["Al", "4g", 0, 0.3238, 0], ["Al", "4h", 0, 0.3233, 0.5], ["Al", "8j", 0.2394, 0.087, 0.7369], ["Si", "8j", 0.133, 0.1646, 0.2429], ["O", "4i", 0.2333, 0, 0.9664], ["O", "4i", 0.2629, 0, 0.537], ["O", "8j", 0.0004, 0.088, 0.768], ["O", "8j", 0.0214, 0.2485, 0.25], ["O", "8j", 0.0213, 0.3986, 0.2482], ["O", "8j", 0.2439, 0.3384, 0.9887], ["O", "8j", 0.2465, 0.339, 0.5183]], "relaxed_in": "r²SCAN+U (U = 2.5 eV on Fe)", "starting_structure": "a calculated one from the Alexandria database"}, "ground_state": {"method": "r²SCAN+U", "program": "dft", "energy_above_hull_meV_per_atom": 13, "magnetic_order": "antiferromagnetic"}, "notes_on_the_results": {"notes": ["Where the gap without exact exchange is narrow or closed, as it is here, HSE06's electronic permittivity can be far off."]}, "run_times": {"this_property": ["HSE06 single point (78 atoms, 12 k-points, spin-polarised): 21 min on 16 vCPUs (Intel Xeon).", "HSE06 DFPT permittivity and Born charges with their ground state (78 atoms, 12 k-points, further k-points of its own for the field's response, spin-polarised): 30 min on 32 vCPUs (Intel Xeon).", "Together these used 22 vCPU-hours."]}}